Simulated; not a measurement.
{"series": "Exchange of hydroxide, oxide or water for C₆H₈O₇, to give W(VI) with 1 × citrate, at a net charge of q", "what_changes": "the net charge q, by protons", "about": "These values are gathered from the members' own records, and the series may have further members that aren't given here. A pair of members is compared in the methods that have both. The methods disagree on it if two put it in opposite orders, each by more than any stated margin, and it's otherwise too close to tell if one is within that margin. Signs are counted likewise. A percentage is null where the mean size is within the margin. Agreement between methods doesn't show that they're right.", "quantities": [{"quantity": "log₁₀ K of exchange, with 12 outer waters", "methods_and_checks": ["Single points in def2-TZVPD and SMD water, with any CCSD(T) in a local approximation (DLPNO) and near its basis limit, on B3LYP-D4's structures and vibrations of the lowest forms that a learned potential proposed, at 25 °C. Any CCSD(T) has ωB97M-V's outer waters. All methods share their arrangements, which scatter by about 6 kJ/mol a solute, so small differences between members may be chance. We found too few measured constants of this sort to check it. As a rough guide, this is the check of our binding constants. Against 553 binding constants that were measured, or follow from measured constants, ωB97M-V's values with 12 outer waters were 2.5 powers of ten off on average (50% of their mean size), with a mean error of +1.8."], "members": [{"member": "q = 0", "note": "[WO₂(OH)₂(H₂O)₂] + C₆H₈O₇ ⇌ [WO(C₆H₆O₇)(OH)₂] + 3 H₂O.", "ωB97M-V": 4.4, "PBE0-D3(BJ)": 6.7, "r²SCAN-D4": 4.8}, {"member": "q = −1", "note": "[WO₃(OH)]⁻ + C₆H₈O₇ ⇌ [WO₂(C₆H₆O₇)(OH)]⁻ + H₂O.", "ωB97M-V": 9.3, "PBE0-D3(BJ)": 7.4, "r²SCAN-D4": 8.8}, {"member": "q = −2", "note": "[WO₄]²⁻ + C₆H₈O₇ ⇌ [WO₂(C₆H₅O₇)(OH)]²⁻ + H₂O.", "ωB97M-V": 9.9, "PBE0-D3(BJ)": 7.5, "r²SCAN-D4": 7.6}], "agreement": {"margin": 0.5, "all methods": {"on_each_member's_sign": {"agree": 3, "disagree": 0}, "on_each_pair's_order": {"agree": 2, "disagree": 1}}, "PBE0-D3(BJ) against ωB97M-V": {"on_each_member's_sign": {"agree": 3, "disagree": 0}, "on_each_pair's_order": {"agree": 2, "disagree": 0, "too_close_to_tell": 1}, "mean_difference": -0.667, "mean_absolute_difference_as_percent_of_the_mean_size": 28.0, "mean_absolute_difference_in_changes_between_members_as_percent_of_their_mean_size": 85.5}, "r²SCAN-D4 against ωB97M-V": {"on_each_member's_sign": {"agree": 3, "disagree": 0}, "on_each_pair's_order": {"agree": 2, "disagree": 1}, "mean_difference": -0.8, "mean_absolute_difference_as_percent_of_the_mean_size": 13.6, "mean_absolute_difference_in_changes_between_members_as_percent_of_their_mean_size": 49.1}}}, {"quantity": "log₁₀ K of exchange, with no outer waters", "methods_and_checks": ["Single points in def2-TZVPD and SMD water, with any CCSD(T) in a local approximation (DLPNO) and near its basis limit, on B3LYP-D4's structures and vibrations of the lowest forms that a learned potential proposed, at 25 °C. Each species' form was chosen by ωB97M-V, allowing for outer waters, and so needn't be its lowest without them, or in another method. We found too few measured constants of this sort to check it. As a rough guide, this is the check of our binding constants. Against 553 binding constants that were measured, or follow from measured constants, ωB97M-V's values with no outer waters were 9.3 powers of ten off on average (185% of their mean size), with a mean error of +9.3."], "members": [{"member": "q = 0", "note": "[WO₂(OH)₂(H₂O)₂] + C₆H₈O₇ ⇌ [WO(C₆H₆O₇)(OH)₂] + 3 H₂O.", "ωB97M-V": 7.7, "PBE0-D3(BJ)": 8.8, "r²SCAN-D4": 8.1, "LC-ωPBE-D3(BJ)": 9.7}, {"member": "q = −1", "note": "[WO₃(OH)]⁻ + C₆H₈O₇ ⇌ [WO₂(C₆H₆O₇)(OH)]⁻ + H₂O.", "ωB97M-V": 8.4, "PBE0-D3(BJ)": 7.9, "r²SCAN-D4": 9.0, "LC-ωPBE-D3(BJ)": 9.5}, {"member": "q = −2", "note": "[WO₄]²⁻ + C₆H₈O₇ ⇌ [WO₂(C₆H₅O₇)(OH)]²⁻ + H₂O.", "ωB97M-V": 18.0, "PBE0-D3(BJ)": 18.0, "r²SCAN-D4": 19.0, "LC-ωPBE-D3(BJ)": 19.6}], "agreement": {"margin": 0.5, "all methods": {"on_each_member's_sign": {"agree": 3, "disagree": 0}, "on_each_pair's_order": {"agree": 2, "disagree": 1}}, "PBE0-D3(BJ) against ωB97M-V": {"on_each_member's_sign": {"agree": 3, "disagree": 0}, "on_each_pair's_order": {"agree": 2, "disagree": 1}, "mean_difference": 0.2, "mean_absolute_difference_as_percent_of_the_mean_size": 4.7, "mean_absolute_difference_in_changes_between_members_as_percent_of_their_mean_size": 15.5}, "r²SCAN-D4 against ωB97M-V": {"on_each_member's_sign": {"agree": 3, "disagree": 0}, "on_each_pair's_order": {"agree": 3, "disagree": 0}, "mean_difference": 0.667, "mean_absolute_difference_as_percent_of_the_mean_size": 5.9, "mean_absolute_difference_in_changes_between_members_as_percent_of_their_mean_size": 5.8}, "LC-ωPBE-D3(BJ) against ωB97M-V": {"on_each_member's_sign": {"agree": 3, "disagree": 0}, "on_each_pair's_order": {"agree": 2, "disagree": 0, "too_close_to_tell": 1}, "mean_difference": 1.57, "mean_absolute_difference_as_percent_of_the_mean_size": 13.8, "mean_absolute_difference_in_changes_between_members_as_percent_of_their_mean_size": 8.7}}}, {"quantity": "the product's shortest bond from the centre to that ligand, in Å", "methods_and_checks": ["B3LYP-D4 in C-PCM water, with no outer waters. Each species' form was chosen by ωB97M-V, allowing for outer waters, and so needn't be its lowest without them, or in another method."], "members": [{"member": "q = 0", "note": "In [WO(C₆H₆O₇)(OH)₂].", "B3LYP-D4": 1.926}, {"member": "q = −1", "note": "In [WO₂(C₆H₆O₇)(OH)]⁻.", "B3LYP-D4": 1.957}, {"member": "q = −2", "note": "In [WO₂(C₆H₅O₇)(OH)]²⁻.", "B3LYP-D4": 1.959}]}]}